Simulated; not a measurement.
{"formula": "Li2BaMg(PO4)2", "space_group": "P-3", "property": "elastic stiffness", "method": {"name": "r²SCAN, from the stresses under strains of about 1% with the atoms relaxed, at 0 K", "program": "dft", "known_error": "In our tests of r²SCAN on semiconductors and insulators without moments, the bulk modulus was typically 6% from the measured one (167 crystals), and the shear modulus 4%, mostly too high (57)."}, "notes": ["The constants are the independent ones, in Voigt's notation, with x along a and y in the plane of a and b.", "The first three moduli are a polycrystal's, as Hill's means of Reuss's and Voigt's bounds, and they give the sound speeds and the Debye temperature. The hydrostatic bulk modulus is a single crystal's, in the limit of zero pressure. The minimum conductivity is Cahill's estimate of what vibrations alone would carry in the same solid fully disordered, at high temperature, and isn't the crystal's.", "An elastically stable crystal can still have unstable vibrations.", "The remaining notes are on the crystal's structure and ground state.", "The gap in r²SCAN is typically 20 to 30% too narrow, by our tests."], "structure": {"cell": {"a": 5.04, "c": 7.069}, "sites": [["Li", "2d", "1/3", "2/3", 0.2608], ["Ba", "1a", 0, 0, 0], ["Mg", "1b", 0, 0, 0.5], ["P", "2d", "1/3", "2/3", 0.7495], ["O", "2d", "1/3", "2/3", 0.9671], ["O", "6g", 0.0615, 0.3599, 0.6795]], "relaxed_in": "r²SCAN", "starting_structure": "a calculated one from the Materials Project"}, "values": {"bulk_modulus_GPa": 94.3, "shear_modulus_GPa": 60.2, "young_modulus_GPa": 149, "poisson_ratio": 0.24, "elastically_stable": true, "elastic_constants_GPa": {"C11": 188, "C12": 58.8, "C13": 54.6, "C33": 144, "C44": 61.3, "C14": -2.6, "C15": -8.6}, "density_g_per_cm3": 3.9, "hydrostatic_bulk_modulus_GPa": 93.5, "bulk_modulus_bounds_GPa": [93.5, 95.2], "shear_modulus_bounds_GPa": [59.5, 61.0], "universal_anisotropy_index": 0.15, "bulk_over_shear_modulus": 1.57, "young_moduli_along_x_y_z_GPa": [157, 157, 120], "linear_compressibilities_along_x_y_z_per_TPa": [3.01, 3.01, 4.67], "longitudinal_sound_speed_km_per_s": 6.69, "transverse_sound_speed_km_per_s": 3.93, "mean_sound_speed_km_per_s": 4.36, "debye_temperature_K": 581, "minimum_lattice_thermal_conductivity_W_per_m_K": 1.6}, "ground_state": {"method": "r²SCAN", "program": "dft", "energy_above_hull_meV_per_atom": 0, "magnetic_order": "none"}, "run_times": {"this_property": ["r²SCAN relaxation in a fixed cell for the elastic constants, 5 runs (14 atoms, 150 k-points): from 8 s (2 steps) to 18 s (5 steps) on 16 vCPUs (AMD EPYC), summing to 74 s."]}}